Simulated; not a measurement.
{"formula": "SrCaTi2N4", "space_group": "P4mm", "property": "lattice thermal conductivity", "of": {"temperature_K": 300}, "method": {"name": "the phonons' Boltzmann equation with three-phonon, four-phonon and isotope scattering, and wave-like tunnelling between branches, on forces from r²SCAN", "program": "The DFT code, phono3py 4.13 and FourPhonon 1.3, with our own scripts for the force constants", "known_error": "In our test of r²SCAN near 300 K on 44 crystals that are bonded in three dimensions, it lay typically 13% above single crystals' measured values and 50% above polycrystals', and one in ten was off by a factor of 2."}, "notes": ["Sr and Ca are ordered here on sites with like surroundings, over which a real sample may mix them at random. The conductivity is the ordered model's. Scattering by disorder is left out, so the disordered alloy's may be several times lower, above all where it mixes unlike masses.", "The conductivity is a mean over directions, for the perfect lattice as it is at 0 K, whether or not that survives to this temperature.", "The force constants were fitted to the forces in 140 randomly displaced supercells, with Born charges found by perturbation theory with r²SCAN.", "The strongest bonds set the cubic forces' share, which says little of a loosely held atom.", "The carriers' medians are weighted by the heat that each mode carries, and that of the free path needn't be the product of the other two. These medians follow whichever modes still carry the heat, so more scattering can raise them.", "Branches are counted from the lowest at each wavevector.", "The phonons' mesh has 1,183 wavevectors, and a listed mode's share of the heat is that of all its equivalent wavevectors together. The modes nearest Γ also stand for the longer waves that the mesh misses, so their shares, and those of the lowest frequencies, depend on the mesh. The four-phonon rates are sampled at random, so the lifetime and share of a mode that is scattered mostly that way can be far off.", "Tunnelling between branches is in the conductivity, and is left out of the shares of the heat and of the medians.", "An element's sites are numbered in the order in which the structure lists them.", "Wavevectors q are in the reciprocal axes of the conventional cell.", "The remaining notes are on the crystal's structure and ground state.", "The gap in r²SCAN is typically 20 to 30% too narrow, by our tests."], "structure": {"cell": {"a": 3.834, "c": 7.605}, "sites": [["Sr", "1a", 0, 0, 0], ["Ca", "1b", 0.5, 0.5, 0.3117], ["Ti", "1a", 0, 0, 0.5708], ["Ti", "1b", 0.5, 0.5, 0.7496], ["N", "1a", 0, 0, 0.3311], ["N", "1b", 0.5, 0.5, 0.9914], ["N", "2c", 0.5, 0, 0.6618]], "relaxed_in": "r²SCAN", "starting_structure": "a calculated one from the Open Quantum Materials Database"}, "values": {"conductivity_W_per_m_K": 4.8, "conductivity_by_axis_W_per_m_K": {"a": 5.5, "b": 5.5, "c": 3.4}, "isotopically_pure_conductivity_W_per_m_K": 4.8, "conductivity_in_100_nm_grains_W_per_m_K": 4.1, "conductivity_by_axis_within_one_100_nm_grain_W_per_m_K": {"a": 4.8, "b": 4.8, "c": 2.7}, "frequency_below_which_heat_is_carried_in_100_nm_grains_cm-1": {"50%": 173, "90%": 549}, "percent_of_heat_by_the_lowest_three_branches_in_100_nm_grains": 42, "lattice_thermal_diffusivity_mm2_per_s": 2.1, "isochoric_heat_capacity_MJ_per_m3_K": 2.27, "heat_carriers": {"median_free_path_nm": 4.9, "median_speed_km_per_s": 3.4, "median_lifetime_ps": 1.7, "percent_of_heat_capacity_that_carries_half_the_heat": 4.0}, "frequency_below_which_heat_is_carried_cm-1": {"50%": 128, "90%": 533}, "percent_of_heat_by_frequency_cm-1": {"0 to 100": 46, "100 to 200": 15, "200 to 300": 5, "300 to 400": 11, "400 to 500": 10, "500 to 600": 8, "over 600": 5}, "percent_of_heat_by_branch": {"1": 22, "2": 13, "3": 14, "4": 1, "5": 2, "6": 2, "7 to 24": 45}, "modes_that_carry_the_most_heat": [{"branch": 1, "at": "q = (1/13, 0, 0)", "equivalent_wavevectors": 4, "frequency_cm-1": 25, "speed_km_per_s": 3.8, "lifetime_ps": 40, "percent_of_heat": 3.0}, {"branch": 3, "at": "q = (0, 0, 1/7)", "equivalent_wavevectors": 2, "frequency_cm-1": 45, "speed_km_per_s": 7.1, "lifetime_ps": 22, "percent_of_heat": 2.7}, {"branch": 3, "at": "q = (1/13, 0, 1/7)", "equivalent_wavevectors": 8, "frequency_cm-1": 60, "speed_km_per_s": 6.2, "lifetime_ps": 7.8, "percent_of_heat": 2.6}, {"branch": 3, "at": "q = (1/13, 0, 0)", "equivalent_wavevectors": 4, "frequency_cm-1": 43, "speed_km_per_s": 6.2, "lifetime_ps": 11, "percent_of_heat": 2.1}, {"branch": 1, "at": "q = (2/13, 1/13, 0)", "equivalent_wavevectors": 8, "frequency_cm-1": 41, "speed_km_per_s": 6.4, "lifetime_ps": 6.7, "percent_of_heat": 1.9}, {"branch": 1, "at": "q = (2/13, 1/13, 1/7)", "equivalent_wavevectors": 16, "frequency_cm-1": 45, "speed_km_per_s": 4.7, "lifetime_ps": 5.4, "percent_of_heat": 1.6}, {"branch": 3, "at": "q = (1/13, 1/13, 0)", "equivalent_wavevectors": 4, "frequency_cm-1": 76, "speed_km_per_s": 7.0, "lifetime_ps": 6.7, "percent_of_heat": 1.5}, {"branch": 2, "at": "q = (1/13, 0, 0)", "equivalent_wavevectors": 4, "frequency_cm-1": 36, "speed_km_per_s": 5.0, "lifetime_ps": 10, "percent_of_heat": 1.4}], "heat_capacity_weighted_anharmonic_linewidth_percent_of_frequency": 3.4, "that_linewidth_without_four_phonon_scattering_percent": 2.2, "cubic_forces_at_classical_thermal_displacements_percent_of_harmonic": 13, "four_phonon_percent_of_heat_carrying_phonons_scattering": 18, "tunnelling_percent_of_conductivity": 7}, "ground_state": {"method": "r²SCAN", "program": "dft", "energy_above_hull_meV_per_atom": 10, "magnetic_order": "none"}, "notes_on_the_results": {"notes": ["The conductivity would be 27% higher without four-phonon scattering, and 1% lower in the relaxation-time approximation.", "Our own correction for the longest sound waves, which phono3py's mesh samples poorly, gives 8% of the conductivity.", "The grains' walls are taken to scatter every phonon. The conductivity in grains includes 0.34 W/(m K) of tunnelling, which was calculated again with the walls' scattering added to the modes' widths. The values by axis within one grain include tunnelling.", "Tunnelling isn't calculated again for the mean values without four-phonon scattering and with one isotope of each element, but is held at 0.34 W/(m K).", "By the fitted force constants, the lowest optical mode at Γ is 113 cm⁻¹, moving the atoms mostly perpendicular to c, with 59% of its kinetic energy on Ca, 21% on N (14% on N1) and 16% on Ti; and the lowest mode of the waves that double the cell, at Z, is 60 cm⁻¹, moving the atoms mostly perpendicular to c, with 48% of its kinetic energy on Sr, 22% on Ti (15% on Ti2), 17% on Ca and 14% on N. A mode can be low because its atoms are heavy, so these shares needn't show which atom is held most loosely.", "A separate calculation of its harmonic spectrum, by frozen waves, found no imaginary mode at its own wavevectors."]}, "run_times": {"this_property": ["Drawing of randomly displaced supercells: 1 s on 4 vCPUs (AMD EPYC).", "r²SCAN single point, 126 runs: from 6 s (24 atoms, 12 k-points) to 30 s (40 atoms, 12 k-points) on 4 vCPUs (AMD EPYC), summing to 37 min.", "r²SCAN single point, 18 runs: from 8 s (24 atoms, 45 k-points) to 18 s (40 atoms, 3×3×3 k-mesh) on 16 vCPUs (AMD EPYC), summing to 3.8 min.", "r²SCAN DFPT permittivity and Born charges with their ground state (8 atoms, 192 k-points, further k-points of its own for the field's response): 19 s on 16 vCPUs (AMD EPYC).", "phono3py and FourPhonon, phonon Boltzmann transport with three-phonon scattering and randomly sampled four-phonon processes, after a fit of force constants to given forces (8 atoms, 1,183 three-phonon q-points): 2.5 min on 16 vCPUs (AMD EPYC).", "Together these used 4.2 vCPU-hours."]}}